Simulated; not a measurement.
{"material": "amorphous Al₀.₆Mg₀.₄O₁.₃ on SiGe", "family": "amorphous insulators on silicon, germanium and other cubic channels", "design": {"channel": "SiGe", "host": "Al", "guest": "Mg", "share": 0.4, "nitrogen": 0}, "what": "one periodic stack of amorphous Al₀.₆Mg₀.₄O₁.₃ and SiGe(001), with two interfaces", "formula": "Al38Mg25Ge44O98Si44", "method": "A stack is periodic, with two abrupt interfaces on SiGe(001), and has no native oxide, interlayer, hydrogen or fixed charge. The insulator has just enough extra anions to take the electrons of the faces' cut bonds. The channel is an unstrained, ordered cell of eight atoms, and not a random alloy. The insulator was melted and quenched between the faces by the learned potential PET-MAD, with every mass set to 25 u, under restraints that keep the channel whole, its back bonds free of anions, the anions apart and the film unpolarised. Then r²SCAN relaxed it for up to about eight steps at one k-point, with the channel's inner planes held, and lined up the two sides by the potentials at their atoms. The insulator's edges are medians over 6 cells of the glass alone, which PET-MAD quenched and r²SCAN relaxed. They are from PBE0 with 1/ε∞ of exact exchange, in one snapshot of PET-MAD's zero-point and 300 K vibrations. The channel's edges are HSE06's at r²SCAN's lattice, with the valence edge raised as spin–orbit coupling raises r²SCAN's. The code is our DFT code, but for the channel's lattice and spin–orbit shift and the glass's ε∞, which are VASP's.", "check_against_measurements": {"summary": "This method failed its check, against internal photoemission from one group on 12 channels and photoemission from seven groups on silicon. Between channels, a change in the insulator's conduction edge over the channel's valence edge was 0.68 eV off (root mean square), where 0.5 was allowed and predicting no change gives 0.70. A change of insulator was 0.69 eV off for electrons, against 0.64, and 0.87 for holes, against 0.92. Without silica, both were about twice as far off as predicting no change. Against internal photoemission, the conduction edges of insulators other than silica lay 0.5 eV too low on silicon, on average, and 0.5 eV too high on germanium. Barriers for holes were 0.7 eV too high on average, and Al₂O₃'s and HfO₂'s on silicon 0.9 to 2.3 eV too high. Nine of the alloy channels weren't compared, SiGe among them. The channel's gap, which the barrier for electrons subtracts, is unchecked, as are the density, the permittivity and the bonds.", "properties": {}}, "caveats": ["The potential feels no long-range field, and it sets where the ions near the interface end up, and so the interface's dipole. Melting eight pairs again in r²SCAN moved their mean barriers by up to 0.7 eV, and the standard errors leave that out.", "A stack has a gap if r²SCAN gives it over 0.3 eV at its one k-point. The others are averaged in, and the mean is unsound if they are the majority.", "By our own rule, a cell is partly crystallised if its cations' strongest Bragg peak is over half a perfect crystal's. Glassy ones have 0.15 to 0.4 of it, and some lie between.", "The hybrid's gaps of these glasses can miss those of real films by about 2 eV either way. Silica's is 9.9 eV against a measured 8.9 (Afanas'ev and Stesmans, 2000)."], "this_stack": {"electron_barrier_ev": 1.731, "hole_barrier_ev": 4.239, "r2scan_gap_at_one_k_point_ev": 1.143}, "mean_of_all_stacks": {"electron_barrier_ev": 2.269, "hole_barrier_ev": 3.703, "percent_with_a_gap": 90.0}, "partly_crystallised": false, "strongest_bragg_peak_of_the_cations": 0.228, "mean_atom_of_the_channel_faces": {"bonds_to_insulator_anions": 2.0, "bonds_to_insulator_cations": 0.125, "bonds_along_the_face": 0.0, "share_with_under_four_bonds": 0.0}, "largest_force_left_ev_angstrom": 0.074, "quench_ps": 14.4, "structure_from_learned_potential": {"lattice_angstrom": [[11.106, 0.0, 0.0], [0.0, 11.106, 0.0], [0.0, 0.0, 32.072]], "sites_fractional": [["Si", 0.9809, 0.9796, 0.4358], ["Ge", 0.2741, 0.2701, 0.4331], ["Si", 0.0495, 0.5247, 0.4406], ["Ge", 0.2618, 0.7475, 0.4288], ["Si", 0.5299, 0.0103, 0.4321], ["Ge", 0.7256, 0.2352, 0.4292], ["Si", 0.4803, 0.483, 0.4299], ["Ge", 0.7722, 0.7762, 0.4274], ["Si", 0.1269, 0.3799, 0.3917], ["Ge", 0.3872, 0.1237, 0.3914], ["Si", 0.123, 0.8809, 0.3914], ["Ge", 0.3903, 0.6261, 0.3851], ["Si", 0.616, 0.3757, 0.3873], ["Ge", 0.885, 0.1265, 0.3916], ["Si", 0.6315, 0.8837, 0.385], ["Ge", 0.8952, 0.6205, 0.3948], ["Si", 0.006, 0.2542, 0.3482], ["Ge", 0.2499, 0.0046, 0.3482], ["Si", 0.0062, 0.7499, 0.3477], ["Ge", 0.2481, 0.5028, 0.346], ["Si", 0.5013, 0.2482, 0.345], ["Ge", 0.7556, 0.01, 0.3448], ["Si", 0.5097, 0.7555, 0.3446], ["Ge", 0.753, 0.5038, 0.349], ["Si", 0.1223, 0.125, 0.303], ["Ge", 0.3778, 0.375, 0.303], ["Si", 0.1223, 0.625, 0.303], ["Ge", 0.3778, 0.875, 0.303], ["Si", 0.6223, 0.125, 0.303], ["Ge", 0.8778, 0.375, 0.303], ["Si", 0.6223, 0.625, 0.303], ["Ge", 0.8778, 0.875, 0.303], ["Si", 0.0027, 0.0, 0.2597], ["Ge", 0.2472, 0.25, 0.2597], ["Si", 0.0027, 0.5, 0.2597], ["Ge", 0.2472, 0.75, 0.2597], ["Si", 0.5027, 0.0, 0.2597], ["Ge", 0.7472, 0.25, 0.2597], ["Si", 0.5027, 0.5, 0.2597], ["Ge", 0.7472, 0.75, 0.2597], ["Si", 0.1223, 0.375, 0.2164], ["Ge", 0.3778, 0.125, 0.2164], ["Si", 0.1223, 0.875, 0.2164], ["Ge", 0.3778, 0.625, 0.2164], ["Si", 0.6223, 0.375, 0.2164], ["Ge", 0.8778, 0.125, 0.2164], ["Si", 0.6223, 0.875, 0.2164], ["Ge", 0.8778, 0.625, 0.2164], ["Si", 0.0027, 0.25, 0.1731], ["Ge", 0.2472, 0.0, 0.1731], ["Si", 0.0027, 0.75, 0.1731], ["Ge", 0.2472, 0.5, 0.1731], ["Si", 0.5027, 0.25, 0.1731], ["Ge", 0.7472, 0.0, 0.1731], ["Si", 0.5027, 0.75, 0.1731], ["Ge", 0.7472, 0.5, 0.1731], ["Si", 0.1223, 0.125, 0.1299], ["Ge", 0.3778, 0.375, 0.1299], ["Si", 0.1223, 0.625, 0.1299], ["Ge", 0.3778, 0.875, 0.1299], ["Si", 0.6223, 0.125, 0.1299], ["Ge", 0.8778, 0.375, 0.1299], ["Si", 0.6223, 0.625, 0.1299], ["Ge", 0.8778, 0.875, 0.1299], ["Si", 0.0022, 0.004, 0.0866], ["Ge", 0.2493, 0.244, 0.0861], ["Si", 0.0057, 0.5, 0.0875], ["Ge", 0.2445, 0.7522, 0.0863], ["Si", 0.5062, 0.9995, 0.0856], ["Ge", 0.7379, 0.2543, 0.0848], ["Si", 0.5086, 0.5007, 0.0852], ["Ge", 0.7512, 0.7414, 0.0849], ["Si", 0.116, 0.3669, 0.0456], ["Ge", 0.3869, 0.129, 0.0416], ["Si", 0.1247, 0.8834, 0.0428], ["Ge", 0.3845, 0.632, 0.0452], ["Si", 0.6265, 0.3861, 0.0363], ["Ge", 0.8706, 0.1258, 0.0449], ["Si", 0.6213, 0.866, 0.043], ["Ge", 0.8965, 0.6255, 0.0413], ["Si", 0.9789, 0.2586, 0.0022], ["Ge", 0.2736, 0.9838, 0.9981], ["Si", 0.9984, 0.7737, 0.9985], ["Ge", 0.2577, 0.4912, 0.0086], ["Si", 0.4832, 0.2732, 0.9964], ["Ge", 0.774, 0.9674, 0.0018], ["Si", 0.4832, 0.7641, 0.9973], ["Ge", 0.7973, 0.4871, 0.9924], ["Mg", 0.7089, 0.4227, 0.6066], ["O", 0.5863, 0.3584, 0.8423], ["O", 0.2544, 0.8834, 0.6268], ["Al", 0.4913, 0.7616, 0.7273], ["Al", 0.2689, 0.5879, 0.5864], ["Al", 0.684, 0.3493, 0.707], ["O", 0.5505, 0.9099, 0.7286], ["Al", 0.138, 0.7052, 0.9092], ["O", 0.7578, 0.2958, 0.4775], ["O", 0.0828, 0.7394, 0.7096], ["O", 0.2007, 0.9727, 0.7114], ["Al", 0.4246, 0.3818, 0.8488], ["O", 0.8365, 0.6336, 0.7138], ["Al", 0.0777, 0.1133, 0.5931], ["O", 0.626, 0.1124, 0.4507], ["O", 0.4154, 0.47, 0.8035], ["O", 0.5311, 0.8964, 0.9054], ["O", 0.5998, 0.7022, 0.6939], ["Al", 0.4548, 0.392, 0.5567], ["Mg", 0.3469, 0.8926, 0.9151], ["O", 0.5671, 0.0047, 0.5538], ["O", 0.5516, 0.2991, 0.5249], ["O", 0.9758, 0.6953, 0.6361], ["Al", 0.175, 0.2797, 0.8622], ["Al", 0.8803, 0.0309, 0.6557], ["O", 0.2, 0.3048, 0.9151], ["O", 0.8066, 0.7493, 0.8876], ["Al", 0.5156, 0.9592, 0.8562], ["O", 0.1282, 0.372, 0.8207], ["O", 0.4782, 0.9464, 0.4727], ["Mg", 0.9371, 0.8668, 0.8779], ["Mg", 0.7144, 0.9461, 0.5783], ["O", 0.5341, 0.1355, 0.7864], ["Al", 0.8638, 0.9245, 0.7876], ["O", 0.3594, 0.9592, 0.8486], ["O", 0.567, 0.3976, 0.74], ["O", 0.0967, 0.3113, 0.725], ["O", 0.3314, 0.2551, 0.8485], ["Mg", 0.2025, 0.3591, 0.5608], ["O", 0.9784, 0.2176, 0.7884], ["O", 0.1986, 0.1256, 0.631], ["O", 0.6908, 0.5553, 0.7916], ["Al", 0.4396, 0.8428, 0.5115], ["Al", 0.0136, 0.5375, 0.6247], ["O", 0.3711, 0.3961, 0.4439], ["O", 0.6918, 0.7532, 0.4724], ["O", 0.9256, 0.1215, 0.608], ["O", 0.8818, 0.8537, 0.9845], ["Mg", 0.6564, 0.8719, 0.6723], ["Al", 0.6253, 0.6393, 0.4998], ["Al", 0.4641, 0.971, 0.5921], ["Mg", 0.898, 0.48, 0.5288], ["O", 0.0191, 0.4825, 0.4868], ["O", 0.0268, 0.9478, 0.6512], ["Mg", 0.4656, 0.2475, 0.7337], ["Al", 0.2494, 0.3627, 0.7162], ["O", 0.3547, 0.3003, 0.5867], ["O", 0.0246, 0.0266, 0.4808], ["Mg", 0.0762, 0.545, 0.8285], ["O", 0.0414, 0.1619, 0.9738], ["O", 0.2008, 0.7111, 0.5585], ["O", 0.3816, 0.8628, 0.9811], ["O", 0.9157, 0.1616, 0.6871], ["O", 0.2384, 0.2289, 0.4831], ["O", 0.6925, 0.2431, 0.611], ["Al", 0.3117, 0.5701, 0.778], ["Mg", 0.1343, 0.1402, 0.927], ["O", 0.2495, 0.0179, 0.9446], ["Al", 0.1346, 0.993, 0.7634], ["O", 0.5358, 0.2055, 0.9572], ["O", 0.0316, 0.5981, 0.8865], ["O", 0.1034, 0.98, 0.5604], ["O", 0.5329, 0.7276, 0.5338], ["Mg", 0.3496, 0.1132, 0.8142], ["O", 0.5295, 0.5469, 0.4708], ["O", 0.9894, 0.4509, 0.6702], ["Mg", 0.6905, 0.7505, 0.8368], ["O", 0.8229, 0.7715, 0.7933], ["O", 0.8244, 0.4914, 0.8577], ["Al", 0.6341, 0.2048, 0.8307], ["Al", 0.213, 0.8644, 0.5732], ["O", 0.9065, 0.5515, 0.5835], ["Al", 0.6041, 0.9905, 0.7715], ["O", 0.6078, 0.2125, 0.6933], ["Al", 0.8571, 0.7009, 0.5972], ["O", 0.8073, 0.3436, 0.555], ["Mg", 0.2454, 0.6208, 0.5054], ["O", 0.7348, 0.5315, 0.5125], ["O", 0.5914, 0.6221, 0.8649], ["Al", 0.8728, 0.5953, 0.8971], ["O", 0.303, 0.2817, 0.7593], ["O", 0.2303, 0.534, 0.9562], ["O", 0.7045, 0.4566, 0.6673], ["O", 0.2069, 0.8595, 0.7785], ["O", 0.796, 0.5606, 0.9438], ["Mg", 0.0466, 0.5645, 0.7234], ["O", 0.7907, 0.0789, 0.5412], ["O", 0.8799, 0.8813, 0.4504], ["Al", 0.6151, 0.1463, 0.6437], ["Mg", 0.5922, 0.071, 0.9271], ["O", 0.4005, 0.4621, 0.8949], ["O", 0.4605, 0.1028, 0.6278], ["O", 0.8921, 0.3587, 0.9804], ["O", 0.9813, 0.9782, 0.7564], ["Mg", 0.8777, 0.3712, 0.7968], ["O", 0.8263, 0.3308, 0.7329], ["O", 0.3422, 0.2953, 0.6785], ["O", 0.3484, 0.7704, 0.7046], ["Al", 0.8285, 0.6291, 0.7684], ["Mg", 0.452, 0.6343, 0.904], ["Al", 0.5433, 0.5165, 0.7732], ["O", 0.8468, 0.8316, 0.5674], ["Mg", 0.926, 0.9537, 0.5299], ["O", 0.9556, 0.536, 0.7796], ["Al", 0.7201, 0.6132, 0.6766], ["O", 0.0572, 0.1707, 0.8705], ["O", 0.3718, 0.369, 0.9819], ["O", 0.7169, 0.9744, 0.9505], ["O", 0.8956, 0.9901, 0.8375], ["O", 0.1861, 0.1115, 0.7922], ["O", 0.7903, 0.2283, 0.8298], ["O", 0.8361, 0.8831, 0.6812], ["O", 0.5801, 0.1032, 0.8672], ["O", 0.4559, 0.6474, 0.7631], ["O", 0.095, 0.2262, 0.5569], ["O", 0.2176, 0.6381, 0.8127], ["Al", 0.8129, 0.1972, 0.5774], ["Mg", 0.1387, 0.1214, 0.5108], ["Al", 0.3006, 0.4099, 0.9324], ["Al", 0.3403, 0.2143, 0.6319], ["O", 0.0718, 0.7335, 0.9583], ["Al", 0.956, 0.3153, 0.6977], ["O", 0.2982, 0.7267, 0.8986], ["Mg", 0.6754, 0.8031, 0.9298], ["O", 0.7206, 0.6682, 0.6233], ["Mg", 0.5507, 0.6608, 0.5929], ["Al", 0.9326, 0.1464, 0.8367], ["O", 0.32, 0.4933, 0.5421], ["Mg", 0.2376, 0.8077, 0.8364], ["Al", 0.139, 0.2603, 0.7781], ["Mg", 0.877, 0.1333, 0.7458], ["O", 0.3876, 0.6332, 0.6155], ["O", 0.5697, 0.4847, 0.576], ["Mg", 0.3816, 0.7759, 0.6465], ["O", 0.2323, 0.5155, 0.7328], ["O", 0.7551, 0.0229, 0.7657], ["O", 0.5439, 0.7003, 0.957], ["Mg", 0.6223, 0.1269, 0.5151], ["O", 0.3242, 0.7633, 0.4808], ["O", 0.3551, 0.913, 0.5536], ["O", 0.5268, 0.8538, 0.6227], ["O", 0.7145, 0.021, 0.6382], ["Al", 0.9735, 0.8063, 0.6762], ["Al", 0.6874, 0.3798, 0.5174], ["O", 0.1504, 0.4934, 0.6022], ["Al", 0.1774, 0.987, 0.6586], ["O", 0.1598, 0.6253, 0.4495], ["Al", 0.6724, 0.4976, 0.8476], ["Al", 0.2141, 0.8127, 0.7267], ["O", 0.5966, 0.8917, 0.8157], ["O", 0.1017, 0.8309, 0.8764]]}, "structure_after_r2scan": {"lattice_angstrom": [[11.106, 0.0, 0.0], [0.0, 11.106, 0.0], [0.0, 0.0, 32.072]], "sites_fractional": [["Si", 0.9712, 0.9757, 0.4346], ["Ge", 0.2651, 0.2682, 0.4347], ["Si", 0.0524, 0.5261, 0.4429], ["Ge", 0.252, 0.7464, 0.4303], ["Si", 0.5265, 0.0162, 0.4305], ["Ge", 0.7266, 0.2368, 0.4265], ["Si", 0.4687, 0.4836, 0.4287], ["Ge", 0.7633, 0.7733, 0.4304], ["Si", 0.1226, 0.3794, 0.3931], ["Ge", 0.3786, 0.1242, 0.3918], ["Si", 0.1162, 0.8763, 0.3919], ["Ge", 0.3798, 0.6288, 0.3847], ["Si", 0.6142, 0.379, 0.3879], ["Ge", 0.8809, 0.1246, 0.3903], ["Si", 0.626, 0.8786, 0.3865], ["Ge", 0.894, 0.6226, 0.3975], ["Si", 0.0047, 0.2531, 0.3478], ["Ge", 0.2461, 0.0005, 0.3481], ["Si", 0.0019, 0.7474, 0.3475], ["Ge", 0.2442, 0.499, 0.3457], ["Si", 0.4988, 0.249, 0.3456], ["Ge", 0.7507, 0.0046, 0.3448], ["Si", 0.5061, 0.7527, 0.3445], ["Ge", 0.7535, 0.5046, 0.3493], ["Si", 0.1223, 0.125, 0.303], ["Ge", 0.3778, 0.375, 0.303], ["Si", 0.1223, 0.625, 0.303], ["Ge", 0.3778, 0.875, 0.303], ["Si", 0.6223, 0.125, 0.303], ["Ge", 0.8778, 0.375, 0.303], ["Si", 0.6223, 0.625, 0.303], ["Ge", 0.8778, 0.875, 0.303], ["Si", 0.0027, 0.0, 0.2597], ["Ge", 0.2472, 0.25, 0.2597], ["Si", 0.0027, 0.5, 0.2597], ["Ge", 0.2472, 0.75, 0.2597], ["Si", 0.5027, 0.0, 0.2597], ["Ge", 0.7472, 0.25, 0.2597], ["Si", 0.5027, 0.5, 0.2597], ["Ge", 0.7472, 0.75, 0.2597], ["Si", 0.1223, 0.375, 0.2164], ["Ge", 0.3778, 0.125, 0.2164], ["Si", 0.1223, 0.875, 0.2164], ["Ge", 0.3778, 0.625, 0.2164], ["Si", 0.6223, 0.375, 0.2164], ["Ge", 0.8778, 0.125, 0.2164], ["Si", 0.6223, 0.875, 0.2164], ["Ge", 0.8778, 0.625, 0.2164], ["Si", 0.0027, 0.25, 0.1731], ["Ge", 0.2472, 0.0, 0.1731], ["Si", 0.0027, 0.75, 0.1731], ["Ge", 0.2472, 0.5, 0.1731], ["Si", 0.5027, 0.25, 0.1731], ["Ge", 0.7472, 0.0, 0.1731], ["Si", 0.5027, 0.75, 0.1731], ["Ge", 0.7472, 0.5, 0.1731], ["Si", 0.1223, 0.125, 0.1299], ["Ge", 0.3778, 0.375, 0.1299], ["Si", 0.1223, 0.625, 0.1299], ["Ge", 0.3778, 0.875, 0.1299], ["Si", 0.6223, 0.125, 0.1299], ["Ge", 0.8778, 0.375, 0.1299], ["Si", 0.6223, 0.625, 0.1299], ["Ge", 0.8778, 0.875, 0.1299], ["Si", 0.0014, 0.0031, 0.0866], ["Ge", 0.2489, 0.2437, 0.0866], ["Si", 0.0057, 0.4988, 0.0876], ["Ge", 0.2454, 0.7504, 0.0867], ["Si", 0.5058, 0.998, 0.0856], ["Ge", 0.738, 0.2526, 0.085], ["Si", 0.5076, 0.4996, 0.0854], ["Ge", 0.7509, 0.7415, 0.0855], ["Si", 0.1141, 0.3635, 0.0455], ["Ge", 0.3832, 0.125, 0.0418], ["Si", 0.1232, 0.8793, 0.0435], ["Ge", 0.3802, 0.6263, 0.0446], ["Si", 0.6227, 0.3818, 0.0364], ["Ge", 0.8679, 0.122, 0.0446], ["Si", 0.6193, 0.8625, 0.0426], ["Ge", 0.8932, 0.6237, 0.0418], ["Si", 0.9752, 0.2566, 0.0027], ["Ge", 0.2695, 0.9789, 0.9987], ["Si", 0.9972, 0.7698, 0.9994], ["Ge", 0.2553, 0.4836, 0.0078], ["Si", 0.4799, 0.2664, 0.9969], ["Ge", 0.7714, 0.9627, 0.0012], ["Si", 0.478, 0.759, 0.998], ["Ge", 0.7915, 0.4838, 0.9945], ["Mg", 0.7002, 0.4088, 0.6038], ["O", 0.574, 0.3452, 0.8412], ["O", 0.2317, 0.8651, 0.6248], ["Al", 0.4723, 0.7459, 0.7264], ["Al", 0.2494, 0.5696, 0.5815], ["Al", 0.6684, 0.3371, 0.7042], ["O", 0.531, 0.8936, 0.7286], ["Al", 0.1272, 0.6954, 0.9091], ["O", 0.7635, 0.2995, 0.4741], ["O", 0.0628, 0.7249, 0.708], ["O", 0.1834, 0.956, 0.7095], ["Al", 0.4123, 0.3672, 0.8474], ["O", 0.8205, 0.6173, 0.7132], ["Al", 0.0595, 0.0973, 0.5901], ["O", 0.6267, 0.1165, 0.4472], ["O", 0.4003, 0.454, 0.8021], ["O", 0.5209, 0.889, 0.9057], ["O", 0.5828, 0.6836, 0.6946], ["Al", 0.4448, 0.3745, 0.5563], ["Mg", 0.3363, 0.8818, 0.9151], ["O", 0.5477, 0.9624, 0.5519], ["O", 0.543, 0.282, 0.5233], ["O", 0.9591, 0.6807, 0.6336], ["Al", 0.1627, 0.2655, 0.8603], ["Al", 0.8617, 0.015, 0.6527], ["O", 0.1903, 0.291, 0.9132], ["O", 0.7944, 0.7405, 0.8876], ["Al", 0.5048, 0.9488, 0.8561], ["O", 0.1144, 0.3566, 0.8188], ["O", 0.4831, 0.9731, 0.4764], ["Mg", 0.9257, 0.8557, 0.8762], ["Mg", 0.7031, 0.9307, 0.5759], ["O", 0.5214, 0.1213, 0.7858], ["Al", 0.849, 0.9086, 0.7859], ["O", 0.3488, 0.9466, 0.8478], ["O", 0.553, 0.3855, 0.7379], ["O", 0.0794, 0.2979, 0.7224], ["O", 0.319, 0.2405, 0.8464], ["Mg", 0.1932, 0.3403, 0.5455], ["O", 0.9659, 0.2006, 0.7854], ["O", 0.1802, 0.109, 0.6287], ["O", 0.6759, 0.5396, 0.791], ["Al", 0.4426, 0.8624, 0.5145], ["Al", 0.9941, 0.5218, 0.6207], ["O", 0.3705, 0.3867, 0.4437], ["O", 0.6797, 0.7487, 0.4755], ["O", 0.9056, 0.1021, 0.6041], ["O", 0.8845, 0.8544, 0.9852], ["Mg", 0.6366, 0.8508, 0.6694], ["Al", 0.6069, 0.6323, 0.5002], ["Al", 0.4437, 0.9532, 0.5937], ["Mg", 0.8816, 0.47, 0.5265], ["O", 0.0076, 0.476, 0.4866], ["O", 0.0078, 0.9334, 0.6497], ["Mg", 0.4497, 0.2371, 0.7309], ["Al", 0.232, 0.351, 0.7126], ["O", 0.3375, 0.2805, 0.5816], ["O", 0.0193, 0.024, 0.4788], ["Mg", 0.0585, 0.5302, 0.8282], ["O", 0.0342, 0.1608, 0.973], ["O", 0.2084, 0.7009, 0.5532], ["O", 0.3772, 0.8585, 0.9821], ["O", 0.8971, 0.1467, 0.6839], ["O", 0.2281, 0.2351, 0.4867], ["O", 0.6775, 0.228, 0.6088], ["Al", 0.2943, 0.5535, 0.7772], ["Mg", 0.1221, 0.1275, 0.9258], ["O", 0.2405, 0.0087, 0.9451], ["Al", 0.12, 0.9786, 0.7616], ["O", 0.5327, 0.1963, 0.9581], ["O", 0.0186, 0.5894, 0.8869], ["O", 0.0852, 0.9633, 0.558], ["O", 0.5019, 0.7142, 0.5332], ["Mg", 0.337, 0.0974, 0.8126], ["O", 0.4929, 0.5583, 0.4716], ["O", 0.9737, 0.4354, 0.6667], ["Mg", 0.6774, 0.7379, 0.8369], ["O", 0.8095, 0.7555, 0.7929], ["O", 0.8093, 0.4839, 0.8595], ["Al", 0.622, 0.1921, 0.8291], ["Al", 0.1981, 0.8509, 0.5701], ["O", 0.8742, 0.5362, 0.5833], ["Al", 0.5893, 0.975, 0.7704], ["O", 0.5916, 0.2003, 0.691], ["Al", 0.8369, 0.6896, 0.5961], ["O", 0.7947, 0.3286, 0.5528], ["Mg", 0.3313, 0.6249, 0.5049], ["O", 0.7103, 0.5175, 0.5107], ["O", 0.578, 0.61, 0.8644], ["Al", 0.8598, 0.5869, 0.898], ["O", 0.2872, 0.2693, 0.7554], ["O", 0.224, 0.5204, 0.9554], ["O", 0.691, 0.4443, 0.6646], ["O", 0.1897, 0.8446, 0.7775], ["O", 0.7881, 0.5594, 0.9462], ["Mg", 0.0257, 0.5494, 0.7212], ["O", 0.7645, 0.064, 0.5381], ["O", 0.868, 0.883, 0.4538], ["Al", 0.5986, 0.1331, 0.6417], ["Mg", 0.5857, 0.0621, 0.9267], ["O", 0.3902, 0.4469, 0.8939], ["O", 0.4448, 0.0902, 0.6253], ["O", 0.8869, 0.3572, 0.9819], ["O", 0.9667, 0.9618, 0.7547], ["Mg", 0.8643, 0.3522, 0.7915], ["O", 0.8114, 0.3169, 0.73], ["O", 0.3225, 0.2841, 0.6741], ["O", 0.3287, 0.7519, 0.7043], ["Al", 0.8122, 0.6133, 0.7677], ["Mg", 0.4399, 0.6203, 0.904], ["Al", 0.5277, 0.5031, 0.7718], ["O", 0.8323, 0.8169, 0.5643], ["Mg", 0.9079, 0.94, 0.5239], ["O", 0.9386, 0.5195, 0.7787], ["Al", 0.7042, 0.5999, 0.6758], ["O", 0.0441, 0.1571, 0.8687], ["O", 0.366, 0.3582, 0.9815], ["O", 0.7128, 0.9659, 0.9498], ["O", 0.8822, 0.9767, 0.8355], ["O", 0.1747, 0.0975, 0.7897], ["O", 0.7784, 0.2158, 0.8274], ["O", 0.817, 0.8682, 0.6787], ["O", 0.5708, 0.0925, 0.8667], ["O", 0.4384, 0.6335, 0.7631], ["O", 0.0816, 0.2102, 0.5547], ["O", 0.2014, 0.6221, 0.8125], ["Al", 0.7944, 0.1814, 0.574], ["Mg", 0.1364, 0.1063, 0.5102], ["Al", 0.2913, 0.3945, 0.9317], ["Al", 0.3195, 0.2009, 0.6279], ["O", 0.0698, 0.725, 0.9595], ["Al", 0.94, 0.2999, 0.6942], ["O", 0.2875, 0.7156, 0.8986], ["Mg", 0.6646, 0.795, 0.9297], ["O", 0.7012, 0.6689, 0.6242], ["Mg", 0.5258, 0.6428, 0.5946], ["Al", 0.9204, 0.1329, 0.8342], ["O", 0.3195, 0.4777, 0.54], ["Mg", 0.2244, 0.7937, 0.8356], ["Al", 0.1266, 0.2464, 0.7753], ["Mg", 0.8635, 0.1144, 0.7427], ["O", 0.3616, 0.6086, 0.6156], ["O", 0.5546, 0.4696, 0.5776], ["Mg", 0.3508, 0.7523, 0.6457], ["O", 0.2137, 0.5017, 0.7318], ["O", 0.7403, 0.0061, 0.7638], ["O", 0.5338, 0.6931, 0.9571], ["Mg", 0.5942, 0.0992, 0.5121], ["O", 0.3317, 0.7846, 0.4774], ["O", 0.3342, 0.9188, 0.5531], ["O", 0.4968, 0.8339, 0.6248], ["O", 0.6935, 0.0042, 0.6352], ["Al", 0.9552, 0.7919, 0.674], ["Al", 0.6782, 0.3612, 0.5144], ["O", 0.1245, 0.481, 0.5939], ["Al", 0.1586, 0.9712, 0.6565], ["O", 0.1679, 0.6182, 0.4533], ["Al", 0.6593, 0.4852, 0.8471], ["Al", 0.1946, 0.7964, 0.7256], ["O", 0.5854, 0.8798, 0.8158], ["O", 0.0909, 0.8214, 0.8766]]}, "definitions": "The barrier for holes is the channel's valence edge less the insulator's, and that for electrons is the insulator's conduction edge less the channel's. By our own rule, the glass's valence edge passes over one filled level for every 20 anions, which in oxides usually puts it 0.2 to 0.7 eV under the highest, and with nitrogen can put it further. Its conduction edge passes over up to as many empty levels that are spread over fewer than ten atoms.", "run_times": ["r²SCAN and HSE06 on the channel's crystal in our DFT code (8 atoms): 40 s on 16 vCPUs (AMD EPYC).", "melt, quench and vibrations of the glass with PET-MAD, 6 runs (131 atoms): 1,795 to 3,274 s each on 4 vCPUs (AMD EPYC, Intel Xeon).", "r²SCAN relaxation of the glass in our DFT code, 6 runs (131 atoms): 74 to 202 s each on 16 vCPUs (AMD EPYC, Intel Xeon).", "levels of the glass in our DFT code, once with HSE06 and twice with dielectric-dependent PBE0, 6 runs (131 atoms): 227 to 406 s each on 16 vCPUs (AMD EPYC).", "melt and quench of the insulator on the channel with PET-MAD, 10 runs (249 atoms): 573 to 1,415 s each on 16 vCPUs (AMD EPYC, Intel Xeon).", "r²SCAN relaxation of the stack in our DFT code, 10 runs (249 atoms): 131 to 467 s each on 16 vCPUs (AMD EPYC, Intel Xeon)."]}